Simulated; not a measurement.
{"formula": "VMnAlC", "space_group": "P-3m1", "property": "orbital make-up of the electronic states", "method": {"name": "r²SCAN, with Löwdin's projections of the states", "program": "our DFT code", "known_error": "In our tests on 61 crystals, our DFT code and VASP agreed within 0.05 eV on a centre and 1 point on a share nine times in ten, but another choice of orbitals often changes a share by 10 to 60% of itself, and typically moves a centre by 0.1 eV, or by 0.3 for an early metal's d and 0.7 for a metal's p."}, "notes": ["Our DFT code projects the states on free atoms' orbitals, made orthogonal by Löwdin's method, and our own script averages over energy, so counts and shares are approximate.", "A shell's centre is the mean energy of the middle 80% of its filled states, over all its element's atoms, and its marks are the means around their 10% and 90% points. Its count includes its share of the bonds, so a formally empty shell has one too.", "Energies are from the Fermi level, and states are counted down to −12 eV, or −17 for V 3d, Al 3p and C 2p. A shell may have gaps between its marks, so its centre is a mean and needn't be a level. Weight in a distant band can pull a mark far out, and the centre too.", "Densities of states are of both spins, and are converged to about 5%, except beside narrow peaks and in dips. Those at the Fermi level are averaged over about 0.1 eV, so beside a steep edge they take in its tail.", "The rest of the states lies in shells that aren't named, such as most elements' outer s, or in no orbital, as between the atoms. Most metals' empty p shells aren't projected on, so their neighbours' counts and shares take in part of that weight.", "The remaining notes are on the crystal's structure and ground state.", "r²SCAN can give a metal moments that are too large, or that the real one lacks, and can choose the wrong order."], "caution": "The crystal's structure or ground state is in some doubt; see the notes after the results.", "values": {"filled_shells": {"V 3d": {"electrons_per_atom": 3.9, "centre_eV": -2.62, "lower_mark_eV": -6.4, "upper_mark_eV": -0.5}, "Mn 3d": {"electrons_per_atom": 5.6, "centre_eV": -2.88, "lower_mark_eV": -5.6, "upper_mark_eV": -1.0}, "Al 3p": {"electrons_per_atom": 2.4, "centre_eV": -3.67, "lower_mark_eV": -7.6, "upper_mark_eV": -1.3}, "C 2p": {"electrons_per_atom": 3.3, "centre_eV": -4.98, "lower_mark_eV": -6.8, "upper_mark_eV": -3.1}}, "states_at_the_fermi_level_per_eV_per_atom": 0.45, "mean_states_per_eV_per_atom_in_ranges_from_the_fermi_level": {"−1.5 to 0 eV": 0.48, "−0.3 to 0 eV": 0.36, "0 to 0.3 eV": 0.43, "0 to 1.5 eV": 0.59}, "shares_at_the_fermi_level_percent": {"V 3d": 57, "Mn 3d": 30, "Al 3p": 6, "C 2p": 2, "the rest": 4}, "states_at_the_fermi_level_per_eV_per_atom_of_its_element": {"V 3d": 1.02, "Mn 3d": 0.54, "Al 3p": 0.12, "C 2p": 0.042}}, "structure": {"cell": {"a": 2.873, "c": 12.943}, "sites": [["V", "2d", "1/3", "2/3", 0.0873], ["Mn", "2d", "1/3", "2/3", 0.4165], ["Al", "2d", "1/3", "2/3", 0.7471], ["C", "1a", 0, 0, 0], ["C", "1b", 0, 0, 0.5]], "relaxed_in": "r²SCAN", "starting_structure": "a calculated one from the Open Quantum Materials Database"}, "ground_state": {"method": "r²SCAN", "program": "our DFT code", "energy_above_hull_meV_per_atom": 65, "magnetic_order": "ferromagnetic", "kind_of_order_is_decided_in_this_method": false}, "notes_on_the_results": {"notes": ["Within 1.5 eV of the Fermi level the density of states, per eV and atom and averaged over about 0.1 eV, is highest (0.98) at the upper end of that range. Within 1.5 eV of the Fermi level it is lowest (0.28) at −0.35 eV.", "The remaining notes are on the crystal's structure and ground state.", "The magnetic order is undecided, since the lowest states are too close to rank with confidence."]}, "run_times": {"this_property": ["Our DFT code, r²SCAN single point with density of states (8 atoms, 588 k-points, 3,380-point k-mesh for the density of states, spin-polarised): 27 s on 16 vCPUs (AMD EPYC)."]}}